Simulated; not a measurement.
{"formula": "Er2Si2O7", "space_group": "C2/m", "property": "band gap", "method": {"name": "HSE06, without phonons or spin–orbit coupling", "program": "our DFT code"}, "notes": ["Real 4f levels can lie within the gap, and absorb light below it.", "The remaining notes are on the crystal's structure and ground state.", "Er is calculated as trivalent, with its 4f electrons held in the core, so their moment and levels are left out. Its PAW file is pslibrary's, regenerated with an added f projector that was set by agreement with VASP."], "values": {"band_gap_eV": 6.59, "gap_type": "direct", "valence_top_at": "Γ", "conduction_bottom_at": "Γ", "least_direct_gap_eV": 6.59}, "structure": {"cell": {"a": 6.809, "b": 8.89, "c": 4.724, "beta": 101.92}, "sites": [["Er", "4g", 0, 0.3069, 0], ["Si", "4i", 0.2195, 0, 0.4122], ["O", "2c", 0, 0, 0.5], ["O", "4i", 0.3826, 0, 0.7155], ["O", "8j", 0.2366, 0.1505, 0.2209]], "relaxed_in": "r²SCAN", "starting_structure": "a calculated one from the Materials Project"}, "ground_state": {"method": "r²SCAN", "program": "our DFT code", "energy_above_hull_meV_per_atom": 0, "band_gap_eV": 5.44, "magnetic_order_without_4f_moments": "none"}, "notes_on_the_results": {"on_the_method": {"known_error": "In our tests on 19 crystals other than halides to which it gave over 6 eV, HSE06 missed the measured gap, mostly an edge of absorption, by 0.65 eV on average, and was usually too narrow."}}, "run_times": {"this_property": ["Our DFT code, HSE06 single point with band energies (11 atoms, 36 k-points, bands at 4 k-points): 33 s on 16 vCPUs (AMD EPYC)."]}}